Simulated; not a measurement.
{"material": "amorphous Ge₃₆Si₁₇Sb₁₆Te₃₁", "nominal_atomic_percent": {"Ge": 36.0, "Sb": 16.0, "Si": 17.0, "Te": 31.0}, "how_its_cells_were_made": "A learned potential (a NEP) cooled 6 melts of about 100 atoms (starting temperature 1200 K) at 0.7 K/ps, under 0.3 GPa, and another, PET-MAD, annealed them. VASP, in r²SCAN+rVV10 without spin, then relaxed each glass's atoms and volume at 0 K. The melts were cooled under a load, which was chosen to bring six trial glasses near their measured densities. So fast a quench leaves more disorder than a real glass has, and the composition may really crystallise or unmix.", "cell": "Number 4 of 6. One cell's values scatter about the glass's.", "atoms_in_the_cell": {"Ge": 36, "Sb": 16, "Si": 17, "Te": 31}, "structure": {"method": "A learned potential's quench, last relaxed in r²SCAN+rVV10 by our DFT code.", "cubic_cell_side_angstrom": 14.309, "positions_angstrom": {"Ge": [[0.81, 7.68, 4.21], [0.89, 14.02, 13.67], [0.11, 12.61, 4.12], [0.81, 11.93, 7.65], [2.36, 11.6, 4.31], [7.22, 1.07, 4.97], [9.94, 2.05, 0.43], [8.66, 1.43, 8.69], [10.81, 1.12, 5.06], [13.08, 7.24, 1.03], [4.2, 8.93, 6.68], [11.52, 7.38, 2.92], [6.28, 0.32, 13.78], [8.24, 7.47, 13.13], [9.39, 12.73, 1.89], [3.62, 7.37, 8.43], [5.01, 5.65, 11.61], [13.16, 12.23, 6.13], [12.66, 3.83, 2.96], [12.75, 8.03, 4.99], [12.9, 13.27, 0.0], [6.23, 8.85, 12.73], [2.56, 9.24, 4.9], [11.16, 0.13, 1.31], [1.92, 5.72, 7.75], [13.64, 4.06, 5.25], [6.08, 9.36, 10.35], [12.29, 1.41, 3.09], [14.03, 5.74, 9.06], [4.06, 10.71, 9.91], [12.04, 7.23, 9.76], [4.69, 12.79, 13.53], [11.73, 6.21, 12.0], [12.28, 0.13, 6.77], [2.81, 13.37, 0.75], [11.88, 13.31, 10.74]], "Sb": [[2.31, 8.74, 10.29], [0.44, 0.88, 3.89], [0.65, 9.31, 8.02], [3.45, 0.69, 2.74], [4.78, 6.41, 1.44], [11.49, 10.14, 6.23], [7.51, 5.72, 0.71], [12.39, 9.79, 9.13], [3.97, 7.53, 13.17], [13.99, 4.79, 0.83], [6.61, 4.59, 6.52], [2.09, 10.92, 1.59], [1.31, 7.51, 1.64], [6.04, 6.81, 9.39], [3.05, 13.0, 6.52], [0.01, 1.99, 6.97]], "Si": [[1.41, 12.53, 11.89], [6.48, 4.33, 13.04], [3.67, 12.59, 11.36], [7.49, 0.02, 1.56], [4.5, 11.12, 7.61], [6.04, 8.56, 5.17], [8.31, 3.87, 11.64], [3.15, 4.28, 10.87], [5.1, 2.44, 13.56], [6.79, 11.61, 7.44], [9.32, 1.85, 12.42], [11.96, 11.74, 12.61], [12.04, 8.14, 13.39], [13.06, 9.76, 12.01], [9.94, 8.91, 14.1], [3.36, 2.18, 11.96], [9.37, 6.02, 11.45]], "Te": [[1.73, 5.31, 5.09], [5.81, 13.38, 3.27], [9.16, 2.95, 6.36], [3.84, 3.19, 1.31], [6.63, 14.17, 7.47], [5.06, 2.84, 5.07], [10.6, 13.16, 8.49], [13.56, 11.36, 1.91], [0.93, 2.08, 12.67], [12.91, 3.37, 9.05], [9.61, 6.53, 8.96], [11.38, 4.06, 13.88], [9.54, 11.22, 13.1], [0.16, 13.48, 9.83], [6.84, 3.23, 9.66], [4.61, 9.02, 3.04], [7.6, 6.63, 4.77], [7.98, 2.43, 2.22], [10.4, 5.07, 3.22], [7.84, 14.24, 11.72], [11.77, 1.42, 11.8], [4.05, 0.47, 10.16], [9.62, 9.04, 2.33], [1.1, 10.22, 12.97], [8.08, 10.77, 9.45], [0.99, 5.47, 11.54], [7.59, 10.57, 5.25], [9.37, 13.36, 4.56], [12.28, 5.93, 6.51], [3.13, 3.53, 8.45], [6.15, 10.82, 0.15]]}}, "density": {"method": "The volume that VASP's r²SCAN+rVV10 gave after the learned potential's quench.", "known_error": "It was about 4% under the measured density in 32 chalcogenide glasses and films.", "g_per_cm3": 5.1}, "thermal_conductivity": {"method": "Calculated by the harmonic theory of Allen and Feldman, in r²SCAN+rVV10 without spin, by our plane-wave PAW DFT code. That relaxed the cell's atoms again at its volume, to 0.003 eV/Å, and found its force constants by perturbation theory, at 300 eV and Γ. They were interpolated to 4×4×4 wavevectors. The long-ranged forces of the Born charges are left out in this cell, where the filled and empty levels at that k-point, which may be a defect's, lie within 0.5 eV, and the levels there are smeared by 0.05 eV. A mode's diffusivity sums its couplings to the others by the heat flux, and we gave that sum's delta function a Gaussian's standard deviation of 0.41 meV, which is four spacings of the lower half of the modes. The modes have Bose–Einstein statistics, and the structure is frozen at every temperature. Anharmonicity, the long free paths of sound waves, any electrons' heat and a film's interfaces are left out.", "known_error": "It usually reads low, and it failed its check on changes. For about 35 chalcogenide glasses and films at room temperature, it gave a median of about 0.75 of the measured value, and 0.6 to 1.15 for eight in ten. Most bulk selenides read about 0.7, as did Ge₂Sb₂Te₅, the best-measured film, while one laboratory's films and two Te-rich glasses mostly read high. It followed the changes among bulk Ge–Ga–Se glasses, but among like tellurides it did worse than assuming none. Other temperatures are unchecked, and many such glasses soften or crystallise below 600 K.", "cautions": ["Some of these results are doubtful; see the notes after them."], "at_300_k_w_per_m_k": 0.171, "along_x_y_and_z_at_300_k_w_per_m_k": [0.156, 0.188, 0.17], "by_temperature_w_per_m_k": {"100 K": 0.156, "150 K": 0.165, "200 K": 0.168, "250 K": 0.17, "300 K": 0.171, "400 K": 0.172, "500 K": 0.173, "600 K": 0.173}, "notes_on_the_results": {"cautions": ["In this cell, halving or doubling the Gaussian changes the value at 300 K by 12%.", "In this cell, halving or doubling the Gaussian changes the value at 100 K by 14%."]}}, "run_times": ["r²SCAN+rVV10 relaxation, perturbation theory and Allen–Feldman sums in our DFT code (100 atoms): 775 s on 16 vCPUs (AMD EPYC)."]}